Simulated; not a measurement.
{"formula": "GaGeS", "space_group": "R-3m", "property": "refractive index and optical absorption", "method": {"name": "r²SCAN+rVV10 by independent particles, moved to HSE06's gap, without excitons, local fields, phonons or spin–orbit coupling", "program": "dft", "known_error": "In our tests on 54 crystals with direct gaps over 1.2 eV, it missed the refractive index measured below the gap by 3% on average, while Abbe numbers were about a quarter too high, and absorption near the edge was often only half the measured."}, "notes": ["Local fields would lower the index and the absorption most for light polarised perpendicular to its layers. In our tests on four layered semiconductors, that index less the one within the layers was 0.2 to 0.6 too high, so a large birefringence may be half the real one, and a small one many times too small or of the wrong sign.", "Coordinates of k are in the reciprocal axes of the conventional cell."], "caution": "Some of these results are doubtful; see the notes after them.", "values": {"refractive_index_at_long_wavelengths": 2.9, "electronic_permittivity": 8.43, "refractive_index_at_589_nm": 3.16, "refractive_index_at_589_nm_by_polarisation": {"across c": 3.13, "along c": 3.22}, "birefringence_at_long_wavelengths": 0.096, "birefringence_at_589_nm": 0.086, "abbe_number": null, "onset_of_direct_absorption_at_1_per_μm_eV": 1.33, "onset_above_band_gap_eV": 0.56, "onset_of_direct_absorption_at_10_per_μm_eV": 3.02, "direct_absorption_at_589_nm_per_μm": 2.8, "efficiency_of_an_ideal_solar_cell_0.5_μm_thick_by_direct_absorption_percent": 16.0}, "structure": {"cell": {"a": 3.765, "c": 32.453}, "sites": [["Ga", "6c", 0, 0, 0.2447], ["Ge", "6c", 0, 0, 0.3192], ["S", "6c", 0, 0, 0.1185]], "relaxed_in": "r²SCAN+rVV10", "starting_structure": "a calculated one from the Alexandria database"}, "ground_state": {"method": "r²SCAN+rVV10", "program": "dft", "energy_above_hull_meV_per_atom": 50, "magnetic_order": "none"}, "notes_on_the_results": {"notes": ["Every transition is moved up by 0.37 eV, which makes the least direct gap 0.78 eV, as in HSE06. That is also its band gap.", "The transition across r²SCAN+rVV10's least direct gap, at the zone-boundary point k = (0, 0, 1.5), is weak: its Kane energy 2|p|²/m is 0.36 eV, as a mean over polarisations (0.54 across c and 0.00 along c). That is summed over the 2 transitions within about 0.03 eV of the lowest. The first transition at that point whose mean Kane energy is 1 eV or more lies 0.49 eV higher.", "Direct absorption that is under 1 per μm, but can still matter in a thick piece, begins at the least direct gap of 0.78 eV.", "Some polarisation reaches 1 per μm at 1.28 eV, and at 2.37 eV all of them do, a spread of 1.08 eV. By axis, it is first reached at 2.37 eV across c and 1.28 eV along c.", "Up to 8 eV, the mean ε₂, smoothed, has a peak of 19 at 5.5 eV.", "Light of 589 nm lies above the direct gap, so the index there is the real part of a complex one, which we haven't tested and which can change fast with the wavelength. The mean index rises by 0.2306 from 656 to 486 nm, for an Abbe number of 9.4, which doesn't count, since the crystal absorbs at or near those wavelengths.", "Sunlight (AM1.5G) offers 55.9 mA/cm² above the band gap of 0.78 eV, of which a film 500 nm thick on a mirror, with no reflection at its front, absorbs 35.9. With only the radiative loss of a perfect absorber with that gap, a film's efficiency would be 16.0%.", "Spin–orbit coupling, which is left out, narrows the least direct gap by 0.11 eV, and may move the onsets by as much.", "The onsets share the error of HSE06's gap. In our tests on 27 semiconductors to which it gave under 1 eV, HSE06 missed the measured gap by 0.2 eV on average.", "The remaining notes are on the crystal's structure and ground state.", "In r²SCAN+rVV10, a gap as narrow as this crystal's is often half the real one, or less."]}, "run_times": {"this_property": ["HSE06 single point with band energies (6 atoms, 98 k-points, bands at 1 k-point): 17 s on 16 vCPUs (AMD EPYC).", "r²SCAN+rVV10 single point with independent-particle optics, 2 runs (6 atoms, 338 k-points): 11 s (1 k-point for the optics, 9 empty bands) and 2.6 min (26 empty bands) on 4 vCPUs (AMD EPYC).", "Together these used 16 vCPU-minutes."]}}